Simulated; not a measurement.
{"formula": "Sr2Mg5Zn5", "space_group": "Pmmm", "property": "plasma frequency and Fermi velocity", "method": {"name": "r²SCAN", "program": "The DFT code and BoltzTraP2 26.3.1", "known_error": "In our tests on 28 metals, its plasma frequencies missed the measured ones by 13% in the median and were mostly too high, most of all in the magnets Fe and FeSn, at 1.7 and 2.6 times the measured."}, "notes": ["BoltzTraP2 interpolated the bands from 2352 irreducible k-points. The sums over the Fermi surface are at 300 K, without spin–orbit coupling. The plasma frequency is Drude's, unscreened. All electrons are taken to have one mean free path λ, which isn't calculated. Correlations that make electrons heavier are left out."], "values": {"plasma_frequency_eV": 5.21, "rms_fermi_velocity_1e5_m_per_s": 7.34, "resistivity_times_mean_free_path_1e-16_ohm_m2": 14.3, "lowest_plasma_frequency_eV": 4.56, "highest_plasma_frequency_eV": 5.81, "resistivity_times_mean_free_path_along_best_axis_1e-16_ohm_m2": 11.8, "resistivity_times_mean_free_path_along_worst_axis_1e-16_ohm_m2": 17.1}, "structure": {"cell": {"a": 4.542, "b": 5.74, "c": 10.205}, "sites": [["Sr", "1a", 0, 0, 0], ["Sr", "1g", 0, 0.5, 0.5], ["Mg", "1d", 0.5, 0, 0.5], ["Mg", "2q", 0, 0, 0.3178], ["Mg", "2r", 0, 0.5, 0.1656], ["Zn", "1f", 0.5, 0.5, 0], ["Zn", "4v", 0.5, 0.2534, 0.241]], "relaxed_in": "r²SCAN", "starting_structure": "a calculated one from the Alexandria database"}, "ground_state": {"method": "r²SCAN", "program": "dft", "energy_above_hull_meV_per_atom": 38, "magnetic_order": "none"}, "notes_on_the_results": {"notes": ["The plasma frequency is 5.81 eV along a, 5.18 along b and 4.56 along c, with a root mean square of 5.21. On their own k-mesh, these sums have 0.43 states per eV and atom at the Fermi level.", "The resistivity times λ is 11.8 × 10⁻¹⁶ Ω m² along a, 15.0 along b and 17.1 along c, with a harmonic mean of 14.3."]}, "run_times": {"this_property": ["r²SCAN single point with band energies, 10 runs (12 atoms, 168 k-points): from 7 s (bands at 60 k-points) to 28 s (bands at 1,176 k-points) on 16 vCPUs (AMD EPYC), summing to 2.9 min.", "BoltzTraP2, band interpolation and Boltzmann transport, 5 runs (12 atoms): from 7 s (9 bands, 60 irreducible k-points) to 43 s (10 bands, 2,352 irreducible k-points) on 4 vCPUs (AMD EPYC), summing to 81 s.", "Together these used 52 vCPU-minutes."]}}